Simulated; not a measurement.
{"formula": "RbTlPbF4", "space_group": "I4mm", "property": "spin–orbit splittings at the band edges", "method": {"name": "r²SCAN with spin–orbit coupling", "program": "dft", "known_error": "In our tests on 11 semiconductors with no atom heavier than tellurium, r²SCAN's split-off energies were typically 5% under the measured ones (in Carrier and Wei, arXiv:cond-mat/0403409), while its gaps are usually too narrow, and its spin splittings have had only one test against measurement (Sakano et al., arXiv:1205.3005)."}, "notes": ["The bands, and so the gap, were made self-consistent with spin–orbit coupling, with no atom moved.", "Coordinates of k are in the reciprocal axes of the conventional cell.", "The remaining notes are on the crystal's structure and ground state.", "Without spin–orbit coupling, the gap in r²SCAN of a halide of Tl or Pb is typically about 10% too narrow.", "With spin–orbit coupling a gap in r²SCAN is usually too narrow, so it needn't be nearer the real one than the gap without."], "values": {"r²SCAN_gap_without_the_coupling_eV": 3.77, "r²SCAN_gap_with_the_coupling_eV": 3.55, "valence_top_at": "near k = (0.48, 0, 0.85)", "conduction_bottom_at": "near k = (0.39, 0, 1)", "valence_spin_splitting_meV": 13, "valence_spin_splitting_coefficient_α_eV_Å": 0.19, "conduction_spin_splitting_meV": 56}, "structure": {"cell": {"a": 4.044, "c": 17.61}, "sites": [["Rb", "2a", 0, 0, 0], ["Tl", "2a", 0, 0, 0.3305], ["Pb", "2a", 0, 0, 0.6814], ["F", "2a", 0, 0, 0.4581], ["F", "2a", 0, 0, 0.8381], ["F", "4b", 0, 0.5, 0.1189]], "relaxed_in": "r²SCAN", "starting_structure": "a calculated one from the Alexandria database"}, "ground_state": {"method": "r²SCAN", "program": "dft", "energy_above_hull_meV_per_atom": 69, "magnetic_order": "none"}, "notes_on_the_results": {"notes": ["Without the coupling, neither edge is a threefold level that lies clear of the other bands, so no split-off energy is given.", "Spins at the valence edge: the band's two branches lie 13 meV apart. The edge lies 0.130 Å⁻¹ from the zone-boundary point k = (0.5, 0, 0.5), where time reversal makes them meet, and 4.1 meV higher than the band there. Near that point they part by 2αk, with a linear coefficient α of 0.19 eV Å along [1 0 0], 0.09 along [0 1 0], and next to nothing at right angles to both. The edge's offset is partly in a direction with less splitting, and parts the levels only as 0.035 Å⁻¹ would at the largest α. The spins circle round the point at right angles to k, in Rashba's pattern. Their component along any one axis makes up at most 80% of their squared length, with each direction of k weighted by its splitting squared. The points that are equivalent to it, or nearly, have other axes, and over them all the share is 50%. Rashba's pattern makes up 90% of the spins' squared length, with the same weights.", "Spins at the conduction edge: the band's two branches lie 56 meV apart. The edge is a valley away from the k-points at which time reversal makes them meet, so it has no linear coefficient. Of such points the band comes nearest to the edge at the zone-boundary point k = (0.5, 0.5, 0), 86 meV higher, near which its branches part by 2αk, with α of 0.32 eV Å along [1 −1 0], 0.27 along [1 1 0], and next to nothing at right angles to both."]}, "run_times": {"this_property": ["r²SCAN+SOC single point with band energies (7 atoms, 64 k-points, with a search for the band edges over many further k-points): 15 s on 16 vCPUs (Intel Xeon)."]}}